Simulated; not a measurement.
{"formula": "In2ZrF11", "space_group": "Ibam", "property": "band gap", "method": {"name": "HSE06, without phonons or spin–orbit coupling", "program": "dft", "known_error": "We have no test on such magnets, and in our tests on 44 magnetic insulators of 3d metals HSE06 missed the measured gap by 0.7 eV on average."}, "notes": ["The least direct gap is taken within one spin.", "HSE06's band edges were sought on its k-mesh, at points where the ground state's bands lie at or near their edges, and where its own levels pointed to a narrower gap. So a place that symmetry doesn't fix is usually taken from those bands, and is only rough.", "HSE06 with spin–orbit coupling isn't set up here for magnets.", "Spin–orbit coupling, which is left out, may change this gap.", "Coordinates of k are in the reciprocal axes of the conventional cell.", "The remaining notes are on the crystal's structure and ground state.", "r²SCAN can choose the wrong magnetic order, or give one to a crystal that really has none."], "caution": "The crystal's structure or ground state is in some doubt; see the notes after the results.", "values": {"band_gap_eV": 3.02, "gap_type": "indirect, but nearly direct", "valence_top_at": "zone-boundary point k = (0, 0, 1)", "conduction_bottom_at": "near k = (0.06, 0.39, 0)", "least_direct_gap_eV": 3.04, "least_direct_gap_at": "zone-boundary point k = (0, 0, 1)", "band_gap_with_spin_orbit_eV": null, "sizes_of_the_largest_moments_within_atomic_spheres_μB": {"F": 0.65}}, "structure": {"cell": {"a": 7.8, "b": 9.807, "c": 10.315}, "sites": [["In", "8j", 0.1659, 0.3049, 0], ["Zr", "4a", 0, 0, 0.25], ["F", "4d", 0.5, 0, 0], ["F", "8j", 0.1066, 0.6899, 0], ["F", "16k", 0.0978, 0.1665, 0.1453], ["F", "16k", 0.2089, 0.0734, 0.364]], "relaxed_in": "r²SCAN", "starting_structure": "a calculated one from the Alexandria database"}, "ground_state": {"method": "r²SCAN", "program": "dft", "energy_above_hull_meV_per_atom": 81, "band_gap_eV": 1.35, "magnetic_order": "ferromagnetic", "kind_of_order_is_decided_in_this_method": false}, "notes_on_the_results": {"notes": ["Both edges belong to the minority spin.", "The remaining notes are on the crystal's structure and ground state.", "The magnetic order is undecided, since the lowest states are too close to rank with confidence."]}, "run_times": {"this_property": ["HSE06 single point with band energies (28 atoms, 3×3×3 k-mesh, bands at 6 k-points, spin-polarised): 70 s on 16 vCPUs (AMD EPYC)."]}}